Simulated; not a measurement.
{"material": "amorphous SiO₂/largely crystalline HfO₂ with an oxide layer of 75% Ta and 25% Dy", "family": "dipole layers between amorphous silica and largely crystalline hafnia", "design": {"dopant": "Dy", "codopant": "Ta", "share": 75}, "added_cations_1e14_per_cm2": {"Dy": 1.81, "Ta": 5.44}, "method": "Learned potentials made this structure. NEP89 quenched the two films, and PET-MAD relaxed them, and then, with every mass set to 25 u, melted the middle of the stack at 5000 K, held it at 3200 K for 4.5 ps, cooled it to 1400 K in 9 ps and then to 100 K, and relaxed it. r²SCAN in our DFT code at 500 eV (PAW, Γ point, dipole correction) then relaxed it for up to 12 steps, towards 0.12 eV/Å. Atoms tagged 0 stayed where the potentials put them, and those tagged 2 moved as one body. The undoped stacks' and crystalline oxides' values were calculated beforehand in our DFT code, with the same PAW files. A threshold shift is the vacuum step of a blank, which is the same stack with a layer of HfO₂, less this stack's. The learned potential is poor for open 4f shells, so it melted Y in place of Dy, and only the DFT relaxation tells the two apart. There Dy is trivalent, with its 4f electrons held in the core, so their levels are left out of the gap.", "check_against_measurements": "This method missed its check: for six elements, differences between mean shifts were 0.32 V off, where 0.25 was allowed and predicting no change gives 0.44. That supports a large change's direction, and not its size. The other quantities are unchecked. Measured with Dy alone, in other stacks: about −0.25 V from a 1 nm cap, of which an unknown share reached the interface (Van Elshocht et al., Journal of Vacuum Science and Technology B 27, 209, 2009).", "limits": "There is no silicon channel, gate metal or fixed charge, and the layer was put at the interface by hand. The potentials have no explicit long-range electrostatics. PET-MAD's energies favour large dipoles more than r²SCAN's do, so it probably exaggerates differences between layers. The slab's free faces can set its gap. The melt's height is fixed by an assumed volume for each oxide, which the added thickness mostly repeats.", "note": "This is one small glass. Its step scatters from glass to glass by 0.6 to 1.2 V, depending on the layer, so only the mean of many is a prediction. A state's shares are as our DFT code divides it among the atoms, and another division would give other shares.", "caution": "Some of these results are doubtful; see the notes after them.", "zero_of_the_shifts": "The blank only adds HfO₂ to HfO₂, which should shift nothing, yet its vacuum step lies 0.26 ± 0.05 V from that of the stack with no layer, for an unknown cause. So the zero of these shifts is unsure by about that much, and those from the blank were mostly more negative than the measured ones. This layer's mean shift is negative from the blank and positive from the stack with no layer, so the calculation doesn't show which way it moves a threshold.", "threshold_shift_of_all_cells_V": {"mean": -0.129, "standard_error": 0.079, "cells": 127, "mean_from_the_stack_with_no_layer": 0.136}, "r2SCAN": {"vacuum_step_hafnia_less_silica_eV": -1.577, "slab_gap_eV": 3.834, "highest_filled_state_shares": {"O": 0.95, "Si": 0.02, "Hf": 0.02, "Ta": 0.01, "Dy": 0.0}, "lowest_empty_state_shares": {"O": 0.35, "Si": 0.0, "Hf": 0.11, "Ta": 0.54, "Dy": 0.0}, "threshold_shift_V": 0.474, "largest_force_left_eV_per_angstrom": 0.106, "dopants": {"Dy": {"effective_coordination_number": 4.16, "oxygen_bond_angstrom": 2.159, "share_of_its_oxygens_on_Si": 0.11, "share_of_its_oxygens_on_Hf": 0.56}, "Ta": {"effective_coordination_number": 5.09, "oxygen_bond_angstrom": 1.945, "share_of_its_oxygens_on_Si": 0.26, "share_of_its_oxygens_on_Hf": 0.52}}, "Si_O_Si_bridges": 44, "oxygens_on_one_Si": 8, "O_O_bonds": 0}, "structure_from_the_learned_potentials": {"cell_angstrom": [10.5, 10.5, 30.0], "elements": "O Si O Si O O Si Si O Si O Si O O O O Si O O O O Si Si O O O Si O O O O O Si O O O O Si O O O O Si O O Si Si Si O O O Si O O Si O O O O O O Si Si O O O O O Si Si Si Si O O O O O Hf O Hf O Hf O O O O Hf O O O Hf O O O Hf Hf O O O O O Hf O O O Hf O O O O O Hf Hf Hf Hf Hf Hf O O Hf O O O O Hf Hf O Hf O O Hf O Hf O O O O Hf Hf Hf O O O O O O Ta O O O Ta O O Ta O O Ta Ta O O O O Ta O Dy O O Dy O O", "tags": "11000111100000111010100001100110101010001001010000001100100111111111110012121112111122121221121111122122122212211212212221221212222211112212121111111111111111111111111111", "positions_angstrom": [[1.315, 10.271, 13.238], [5.854, 1.114, 10.263], [5.775, 4.204, 5.733], [0.482, 7.724, 6.376], [7.397, 4.171, 7.743], [2.856, 3.653, 10.129], [4.775, 1.249, 12.938], [2.683, 9.648, 12.72], [0.081, 3.572, 14.63], [7.151, 4.893, 6.296], [1.87, 5.605, 8.612], [2.647, 4.184, 8.622], [4.549, 8.046, 6.634], [10.038, 4.964, 7.608], [6.711, 2.428, 9.782], [5.649, 5.784, 11.111], [5.855, 7.026, 10.085], [0.224, 9.252, 5.832], [7.346, 7.776, 10.079], [6.677, 8.81, 7.747], [5.936, 0.949, 11.857], [1.114, 0.074, 6.285], [10.056, 5.0, 5.977], [2.691, 8.866, 8.538], [0.391, 0.531, 7.653], [0.988, 6.078, 12.53], [2.456, 6.767, 12.278], [0.072, 7.45, 7.952], [1.223, 1.496, 5.504], [10.212, 6.141, 10.175], [1.838, 1.386, 15.833], [8.544, 4.627, 5.472], [3.176, 8.51, 10.066], [0.797, 4.043, 5.496], [3.749, 3.528, 15.384], [3.434, 2.932, 5.788], [6.68, 10.342, 9.696], [5.918, 7.465, 7.265], [4.088, 4.281, 7.887], [10.306, 6.548, 5.494], [2.693, 8.092, 13.175], [8.363, 1.619, 7.838], [0.286, 5.98, 8.632], [9.827, 3.138, 12.023], [2.669, 10.062, 6.338], [7.738, 7.388, 13.474], [9.507, 0.617, 8.46], [7.537, 9.067, 9.093], [5.611, 6.534, 8.558], [2.092, 7.518, 6.324], [8.942, 9.605, 8.565], [4.738, 3.371, 6.69], [7.745, 3.123, 14.682], [9.773, 1.304, 9.888], [7.131, 2.637, 8.228], [1.788, 3.089, 7.75], [8.746, 6.453, 12.501], [5.706, 2.26, 7.461], [6.842, 6.506, 6.328], [0.353, 9.889, 19.606], [4.767, 8.237, 10.264], [10.385, 1.796, 11.276], [5.313, 5.797, 12.746], [2.499, 7.158, 10.7], [3.644, 5.791, 12.808], [4.212, 1.355, 9.966], [2.756, 9.7, 11.079], [3.703, 2.324, 12.309], [3.055, 2.2, 10.829], [10.152, 6.718, 11.722], [1.808, 2.898, 6.112], [3.081, 8.616, 6.972], [9.771, 10.04, 17.238], [2.095, 9.023, 24.524], [7.232, 3.066, 18.825], [5.596, 9.021, 24.52], [10.079, 7.634, 18.274], [0.22, 6.718, 20.327], [4.015, 8.355, 18.84], [3.846, 2.624, 24.086], [2.145, 5.552, 20.887], [3.891, 1.638, 20.409], [8.981, 0.221, 20.865], [2.036, 2.734, 20.457], [3.848, 4.093, 22.695], [7.348, 4.092, 22.704], [3.322, 2.175, 16.943], [2.104, 6.58, 24.468], [1.952, 7.901, 20.147], [0.345, 4.096, 22.707], [7.345, 2.619, 24.09], [9.723, 0.938, 14.888], [5.564, 0.258, 20.86], [9.095, 6.579, 24.475], [3.813, 6.943, 20.372], [0.436, 1.29, 20.36], [5.64, 8.021, 20.724], [1.314, 6.527, 16.067], [9.384, 2.576, 20.129], [2.099, 3.772, 24.516], [7.35, 1.367, 22.504], [5.649, 9.474, 19.281], [3.854, 6.621, 22.509], [0.338, 1.37, 22.509], [3.998, 3.039, 18.799], [5.598, 5.21, 22.992], [0.343, 9.342, 22.71], [7.348, 6.62, 22.513], [7.209, 5.499, 18.962], [3.844, 9.341, 22.703], [9.094, 3.77, 24.524], [9.06, 4.172, 18.645], [2.259, 4.305, 19.206], [3.847, 7.872, 24.096], [2.319, 9.623, 19.0], [0.345, 7.875, 24.103], [9.096, 5.211, 22.999], [0.4, 5.105, 19.063], [5.597, 1.327, 24.456], [7.346, 7.872, 24.1], [3.844, 1.366, 22.504], [7.912, 7.07, 15.018], [7.348, 9.339, 22.705], [5.597, 6.577, 24.469], [8.973, 9.399, 19.086], [0.344, 2.623, 24.094], [5.629, 2.821, 20.612], [5.597, 10.455, 22.987], [0.348, 6.622, 22.518], [9.094, 9.022, 24.528], [2.094, 10.458, 22.992], [5.593, 3.769, 24.516], [7.353, 6.848, 20.451], [2.341, 0.216, 20.859], [7.199, 8.147, 18.626], [9.029, 5.447, 20.805], [2.094, 1.331, 24.46], [9.094, 10.459, 22.993], [7.483, 1.653, 20.348], [2.099, 5.212, 22.994], [4.023, 0.393, 18.747], [9.092, 1.328, 24.467], [2.033, 3.787, 17.269], [5.609, 5.411, 20.819], [8.978, 5.186, 17.025], [8.183, 8.946, 13.216], [9.305, 2.55, 13.88], [9.761, 2.569, 17.436], [1.862, 9.095, 17.099], [1.502, 1.708, 11.069], [0.161, 1.155, 16.717], [5.71, 4.671, 13.814], [3.968, 10.398, 13.324], [0.451, 8.035, 16.603], [6.148, 7.161, 13.111], [10.315, 8.684, 14.935], [9.984, 9.62, 13.323], [5.668, 4.204, 19.174], [5.527, 1.829, 14.178], [5.893, 4.566, 16.955], [5.3, 2.002, 16.661], [1.439, 1.163, 18.342], [5.735, 3.326, 15.357], [10.411, 8.346, 11.919], [7.288, 6.341, 16.864], [3.962, 5.505, 18.951], [9.05, 7.978, 20.59], [1.833, 4.615, 15.272], [9.602, 0.832, 12.405], [7.328, 0.211, 18.927]]}, "structure_after_r2SCAN": {"cell_angstrom": [10.5, 10.5, 30.0], "elements": "O Si O Si O O Si Si O Si O Si O O O O Si O O O O Si Si O O O Si O O O O O Si O O O O Si O O O O Si O O Si Si Si O O O Si O O Si O O O O O O Si Si O O O O O Si Si Si Si O O O O O Hf O Hf O Hf O O O O Hf O O O Hf O O O Hf Hf O O O O O Hf O O O Hf O O O O O Hf Hf Hf Hf Hf Hf O O Hf O O O O Hf Hf O Hf O O Hf O Hf O O O O Hf Hf Hf O O O O O O Ta O O O Ta O O Ta O O Ta Ta O O O O Ta O Dy O O Dy O O", "tags": "11000111100000111010100001100110101010001001010000001100100111111111110012121112111122121221121111122122122212211212212221221212222211112212121111111111111111111111111111", "positions_angstrom": [[1.533, 10.254, 13.263], [5.896, 1.116, 10.219], [5.775, 4.204, 5.733], [0.482, 7.724, 6.376], [7.397, 4.171, 7.743], [2.889, 3.657, 10.131], [4.905, 1.253, 12.907], [2.892, 9.624, 12.731], [0.529, 3.423, 14.554], [7.151, 4.893, 6.296], [1.87, 5.605, 8.612], [2.647, 4.184, 8.622], [4.549, 8.046, 6.634], [10.038, 4.964, 7.608], [6.744, 2.45, 9.785], [5.724, 5.773, 11.073], [5.906, 7.027, 10.067], [0.224, 9.252, 5.832], [7.394, 7.772, 10.069], [6.677, 8.81, 7.747], [5.994, 0.886, 11.79], [1.114, 0.074, 6.285], [10.056, 5.0, 5.977], [2.691, 8.866, 8.538], [0.391, 0.531, 7.653], [1.144, 6.063, 12.506], [2.624, 6.735, 12.284], [0.072, 7.45, 7.952], [1.223, 1.496, 5.504], [10.28, 6.136, 10.182], [2.393, 1.451, 15.604], [8.544, 4.627, 5.472], [3.254, 8.506, 10.049], [0.797, 4.043, 5.496], [4.261, 3.577, 15.421], [3.434, 2.932, 5.788], [6.709, 10.363, 9.636], [5.918, 7.465, 7.265], [4.088, 4.281, 7.887], [10.306, 6.548, 5.494], [2.898, 8.063, 13.168], [8.363, 1.619, 7.838], [0.286, 5.98, 8.632], [10.068, 3.118, 11.969], [2.669, 10.062, 6.338], [7.876, 7.432, 13.38], [9.507, 0.617, 8.46], [7.537, 9.067, 9.093], [5.611, 6.534, 8.558], [2.092, 7.518, 6.324], [8.942, 9.605, 8.565], [4.738, 3.371, 6.69], [8.143, 3.106, 14.62], [9.79, 1.307, 9.881], [7.131, 2.637, 8.228], [1.788, 3.089, 7.75], [8.888, 6.49, 12.444], [5.706, 2.26, 7.461], [6.842, 6.506, 6.328], [1.073, 9.866, 19.458], [4.852, 8.266, 10.222], [10.531, 1.75, 11.21], [5.497, 5.813, 12.716], [2.649, 7.129, 10.703], [3.816, 5.757, 12.848], [4.275, 1.369, 9.901], [2.905, 9.69, 11.094], [3.777, 2.28, 12.278], [3.14, 2.188, 10.783], [10.317, 6.729, 11.714], [1.808, 2.898, 6.112], [3.081, 8.616, 6.972], [10.477, 9.979, 17.106], [2.828, 9.007, 24.362], [7.945, 3.021, 18.667], [6.328, 9.005, 24.358], [10.818, 7.592, 18.164], [0.946, 6.702, 20.184], [4.732, 8.322, 18.674], [4.579, 2.608, 23.924], [2.87, 5.539, 20.742], [4.6, 1.594, 20.25], [9.706, 0.203, 20.705], [2.732, 2.692, 20.292], [4.581, 4.077, 22.533], [8.081, 4.076, 22.542], [3.864, 2.081, 16.872], [2.837, 6.564, 24.307], [2.672, 7.873, 19.976], [1.078, 4.08, 22.546], [8.078, 2.603, 23.929], [10.101, 0.847, 14.845], [6.278, 0.225, 20.69], [9.828, 6.563, 24.314], [4.534, 6.914, 20.21], [1.154, 1.263, 20.204], [6.362, 7.999, 20.563], [1.914, 6.461, 15.916], [10.105, 2.552, 19.965], [2.832, 3.756, 24.354], [8.082, 1.351, 22.343], [6.363, 9.434, 19.117], [4.587, 6.605, 22.348], [1.071, 1.354, 22.348], [4.671, 3.013, 18.662], [6.331, 5.194, 22.83], [1.076, 9.326, 22.548], [8.081, 6.604, 22.352], [7.941, 5.426, 18.863], [4.577, 9.325, 22.542], [9.826, 3.755, 24.362], [9.76, 4.165, 18.494], [2.961, 4.287, 19.079], [4.58, 7.856, 23.935], [3.018, 9.576, 18.798], [1.078, 7.859, 23.942], [9.828, 5.196, 22.838], [1.094, 5.087, 18.945], [6.33, 1.312, 24.294], [8.079, 7.856, 23.938], [4.577, 1.35, 22.342], [8.025, 7.051, 14.902], [8.081, 9.323, 22.544], [6.33, 6.561, 24.308], [9.693, 9.372, 18.953], [1.077, 2.608, 23.932], [6.339, 2.777, 20.452], [6.329, 10.439, 22.825], [1.08, 6.606, 22.356], [9.826, 9.007, 24.366], [2.827, 10.443, 22.831], [6.326, 3.753, 24.355], [8.08, 6.821, 20.304], [3.064, 0.179, 20.682], [7.924, 8.092, 18.481], [9.749, 5.432, 20.665], [2.827, 1.316, 24.299], [9.827, 10.443, 22.832], [8.201, 1.624, 20.179], [2.832, 5.196, 22.832], [4.711, 0.363, 18.576], [9.825, 1.312, 24.305], [2.559, 3.696, 17.218], [6.306, 5.389, 20.657], [9.642, 5.198, 16.872], [8.391, 8.982, 13.216], [9.686, 2.484, 13.817], [10.403, 2.521, 17.302], [2.534, 9.038, 16.891], [1.62, 1.612, 10.948], [0.76, 1.129, 16.52], [6.045, 4.714, 13.736], [4.155, 10.392, 13.367], [1.087, 7.984, 16.464], [6.29, 7.234, 12.988], [10.645, 8.51, 14.872], [10.216, 9.579, 13.359], [6.364, 4.157, 19.017], [5.777, 1.925, 14.017], [6.512, 4.516, 16.907], [5.842, 1.943, 16.512], [2.154, 1.095, 18.118], [6.198, 3.32, 15.253], [10.614, 8.345, 11.909], [7.89, 6.316, 16.804], [4.656, 5.484, 18.794], [9.77, 7.959, 20.452], [2.302, 4.48, 15.203], [9.839, 0.811, 12.398], [8.047, 0.17, 18.775]]}, "notes_on_the_results": {"known_limit": "Where our DFT code holds a lanthanide's 4f shell in the core, it uses pslibrary's PAW files with an added f projector. That projector was set by agreement with VASP, so a repeat in VASP isn't wholly independent. "}, "run_times": ["melt and quench of 2 cells with the learned potential PET-MAD, 64 runs (170 atoms): 2,599 to 6,915 s each on 4 vCPUs (AMD EPYC, Intel Xeon).", "r²SCAN relaxation in our DFT code, 128 runs (170 atoms): 125 to 1,267 s each on 16 vCPUs (AMD EPYC, Intel Xeon).", "HSE06 single point in our DFT code, 4 runs (170 atoms): 543 to 1,200 s each on 16 vCPUs (AMD EPYC, Intel Xeon)."]}